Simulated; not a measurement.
{"series": "Adatoms at a B step (with a triangular microfacet) of Ru(0001)", "what_changes": "the adatom", "about": "These values are gathered from the members' own records, and the series may have further members that aren't given here. A pair of members is compared in the methods that have both. The methods disagree on it if two put it in opposite orders, each by more than any stated margin, and it's otherwise too close to tell if one is within that margin. Signs are counted likewise. A percentage is null where the mean size is within the margin. Agreement between methods doesn't show that they're right.", "quantities": [{"quantity": "barrier for hopping along the step's foot, in eV", "methods_and_checks": ["Plane-wave PAW in the DFT code. Sites and paths were searched on a learned potential that was corrected to each member's first method, and were converged in every semilocal one, while any hybrid's values are single points. The steps lie only four to six rows apart, and wider terraces weren't tried. That, the slab's thinness and its k-mesh can each move a small value by a large part of itself. A barrier for hopping is the highest saddle on the lowest route that was found from the adatom's lowest site to a copy of it, less that site's energy. Against 5 measured barriers along steps, r²SCAN+rVV10's median error is 35% (0.27 eV), and against 10 measured Ehrlich–Schwoebel barriers it is 0.15 eV (120% of their mean size), with 0.68 eV the worst. PBEsol's are 39% and 136%, and RPBE's 30% and 98%. Always guessing the median measured value would err by 18% and 0.05 eV (44%), so both miss our marks. It was noticed afterwards that one measured descent probably counts from a trap at the step's brink. Counted so, r²SCAN+rVV10's median error falls to 0.10 eV (85%), which still misses. Real steps have kinks, at which descent can be easier."], "members": [{"member": "Mg", "note": "Its own record lists a doubt."}, {"member": "Al", "note": "Its own record lists a doubt."}, {"member": "Ti", "note": "Its own record lists a doubt."}, {"member": "Cr", "note": "Its own record lists a doubt."}, {"member": "Mn", "note": "Its own record lists a doubt."}, {"member": "Fe", "note": "Its own record lists a doubt."}, {"member": "Co", "note": "Its own record lists a doubt."}, {"member": "Ni", "note": "Its own record lists a doubt."}, {"member": "Cu", "note": "Its own record lists a doubt."}, {"member": "Zn", "note": "Its own record lists a doubt."}, {"member": "Zr", "note": "Its own record lists a doubt."}, {"member": "Nb", "note": "Its own record lists a doubt."}, {"member": "Mo", "note": "Its own record lists a doubt."}, {"member": "Ru", "note": "Its own record lists a doubt."}, {"member": "Rh", "note": "Its own record lists a doubt."}, {"member": "Pd", "note": "Its own record lists a doubt."}, {"member": "Ag", "note": "Its own record lists a doubt."}, {"member": "In", "note": "Its own record lists a doubt."}, {"member": "Sn", "note": "Its own record lists a doubt."}, {"member": "Sb", "note": "Its own record lists a doubt."}, {"member": "Hf", "note": "Its own record lists a doubt."}, {"member": "Ta", "note": "Its own record lists a doubt."}, {"member": "W", "note": "Its own record lists a doubt, and the adatom is only metastable on the surface."}, {"member": "Ir", "note": "Its own record lists a doubt."}, {"member": "Pt", "note": "Its own record lists a doubt."}, {"member": "Au", "note": "Its own record lists a doubt."}, {"member": "Bi", "note": "Its own record lists a doubt."}]}, {"quantity": "Ehrlich–Schwoebel barrier, by a hop, in eV"}, {"quantity": "energy at the step's foot, from the terrace, in eV", "methods_and_checks": ["Plane-wave PAW in the DFT code. Sites and paths were searched on a learned potential that was corrected to each member's first method, and were converged in every semilocal one, while any hybrid's values are single points. The steps lie only four to six rows apart, and wider terraces weren't tried. That, the slab's thinness and its k-mesh can each move a small value by a large part of itself. It is negative where the step's foot binds the adatom more strongly than the terrace does. It wasn't checked against measurements."], "members": [{"member": "Mg", "note": "Its own record lists a doubt."}, {"member": "Al", "note": "Its own record lists a doubt."}, {"member": "Ti", "note": "Its own record lists a doubt."}, {"member": "Cr", "note": "Its own record lists a doubt."}, {"member": "Mn", "note": "Its own record lists a doubt."}, {"member": "Fe", "note": "Its own record lists a doubt."}, {"member": "Co", "note": "Its own record lists a doubt."}, {"member": "Ni", "note": "Its own record lists a doubt."}, {"member": "Cu", "note": "Its own record lists a doubt."}, {"member": "Zn", "note": "Its own record lists a doubt."}, {"member": "Zr", "note": "Its own record lists a doubt."}, {"member": "Nb", "note": "Its own record lists a doubt."}, {"member": "Mo", "note": "Its own record lists a doubt."}, {"member": "Ru", "note": "Its own record lists a doubt."}, {"member": "Rh", "note": "Its own record lists a doubt."}, {"member": "Pd", "note": "Its own record lists a doubt."}, {"member": "Ag", "note": "Its own record lists a doubt."}, {"member": "In", "note": "Its own record lists a doubt."}, {"member": "Sn", "note": "Its own record lists a doubt."}, {"member": "Sb", "note": "Its own record lists a doubt."}, {"member": "Hf", "note": "Its own record lists a doubt."}, {"member": "Ta", "note": "Its own record lists a doubt."}, {"member": "W", "note": "Its own record lists a doubt, and the adatom is only metastable on the surface."}, {"member": "Ir", "note": "Its own record lists a doubt."}, {"member": "Pt", "note": "Its own record lists a doubt."}, {"member": "Au", "note": "Its own record lists a doubt."}, {"member": "Bi", "note": "Its own record lists a doubt."}]}, {"quantity": "adsorption energy at the step's foot, in eV", "methods_and_checks": ["Plane-wave PAW in the DFT code. Sites and paths were searched on a learned potential that was corrected to each member's first method, and were converged in every semilocal one, while any hybrid's values are single points. The steps lie only four to six rows apart, and wider terraces weren't tried. That, the slab's thinness and its k-mesh can each move a small value by a large part of itself. An adsorption energy is from the clean slab and the free atom, and is negative where the atom binds. Against 26 measured adsorption energies of metal atoms, nearly all on metals, r²SCAN+rVV10's median error is 26% (0.53 eV; always guessing the measured median gives 15%), and it binds too strongly in 21. That misses our mark of 10%."], "members": [{"member": "Mg", "note": "Its own record lists a doubt."}, {"member": "Al", "note": "Its own record lists a doubt."}, {"member": "Ti", "note": "Its own record lists a doubt."}, {"member": "Cr", "note": "Its own record lists a doubt."}, {"member": "Mn", "note": "Its own record lists a doubt."}, {"member": "Fe", "note": "Its own record lists a doubt."}, {"member": "Co", "note": "Its own record lists a doubt."}, {"member": "Ni", "note": "Its own record lists a doubt."}, {"member": "Cu", "note": "Its own record lists a doubt."}, {"member": "Zn", "note": "Its own record lists a doubt."}, {"member": "Zr", "note": "Its own record lists a doubt."}, {"member": "Nb", "note": "Its own record lists a doubt."}, {"member": "Mo", "note": "Its own record lists a doubt."}, {"member": "Ru", "note": "Its own record lists a doubt."}, {"member": "Rh", "note": "Its own record lists a doubt."}, {"member": "Pd", "note": "Its own record lists a doubt."}, {"member": "Ag", "note": "Its own record lists a doubt."}, {"member": "In", "note": "Its own record lists a doubt."}, {"member": "Sn", "note": "Its own record lists a doubt."}, {"member": "Sb", "note": "Its own record lists a doubt."}, {"member": "Hf", "note": "Its own record lists a doubt."}, {"member": "Ta", "note": "Its own record lists a doubt."}, {"member": "W", "note": "Its own record lists a doubt, and the adatom is only metastable on the surface."}, {"member": "Ir", "note": "Its own record lists a doubt."}, {"member": "Pt", "note": "Its own record lists a doubt."}, {"member": "Au", "note": "Its own record lists a doubt."}, {"member": "Bi", "note": "Its own record lists a doubt."}], "agreement": {"margin": 0.02, "all methods": {"on_each_member's_sign": {"agree": 27, "disagree": 0}, "on_each_pair's_order": {"agree": 329, "disagree": 18, "too_close_to_tell": 4}}}}, {"quantity": "Ehrlich–Schwoebel barrier, by exchange, in eV"}]}